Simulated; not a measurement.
{"formula": "BaCa2MgZn4", "space_group": "R-3m", "property": "plasma frequency and Fermi velocity", "method": {"name": "r²SCAN", "program": "The DFT code and BoltzTraP2 26.3.1", "known_error": "In our tests on 28 metals, its plasma frequencies missed the measured ones by 13% in the median and were mostly too high, most of all in the magnets Fe and FeSn, at 1.7 and 2.6 times the measured."}, "notes": ["BoltzTraP2 interpolated the bands from 826 irreducible k-points. The sums over the Fermi surface are at 300 K, without spin–orbit coupling. The plasma frequency is Drude's, unscreened. All electrons are taken to have one mean free path λ, which isn't calculated. Correlations that make electrons heavier are left out."], "values": {"plasma_frequency_eV": 2.6, "rms_fermi_velocity_1e5_m_per_s": 2.79, "resistivity_times_mean_free_path_1e-16_ohm_m2": 24.0, "lowest_plasma_frequency_eV": 2.52, "highest_plasma_frequency_eV": 2.75, "resistivity_times_mean_free_path_along_best_axis_1e-16_ohm_m2": 22.1, "resistivity_times_mean_free_path_along_worst_axis_1e-16_ohm_m2": 25.1}, "structure": {"cell": {"a": 5.032, "c": 29.177}, "sites": [["Ba", "3a", 0, 0, 0], ["Ca", "6c", 0, 0, 0.2283], ["Mg", "3b", 0, 0, 0.5], ["Zn", "6c", 0, 0, 0.1186], ["Zn", "6c", 0, 0, 0.4069]], "relaxed_in": "r²SCAN", "starting_structure": "a calculated one from the Alexandria database"}, "ground_state": {"method": "r²SCAN", "program": "dft", "energy_above_hull_meV_per_atom": 126, "magnetic_order": "none"}, "notes_on_the_results": {"notes": ["The plasma frequency is 2.52 eV in the ab plane and 2.75 along c, with a root mean square of 2.60. On their own k-mesh, these sums have 0.89 states per eV and atom at the Fermi level.", "The resistivity times λ is 25.1 × 10⁻¹⁶ Ω m² in the ab plane and 22.1 along c, with a harmonic mean of 24.0."]}, "run_times": {"this_property": ["r²SCAN single point with band energies (8 atoms, 256 k-points, bands at 48 k-points): 17 s on 4 vCPUs (Intel Xeon).", "r²SCAN single point with band energies, 6 runs (8 atoms, 256 k-points): from 6 s (bands at 132 k-points) to 28 s (bands at 826 k-points) on 16 vCPUs, summing to 73 s.", "BoltzTraP2, band interpolation and Boltzmann transport, 4 runs (8 atoms): from 4 s (6 bands, 48 irreducible k-points) to 8 s (7 bands, 826 irreducible k-points) on 4 vCPUs (AMD EPYC), summing to 22 s.", "Together these used 22 vCPU-minutes."]}}